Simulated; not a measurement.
{"material": "amorphous SiO₂/largely crystalline HfO₂ with an oxide layer of 75% Dy and 25% Sm", "family": "dipole layers between amorphous silica and largely crystalline hafnia", "design": {"dopant": "Dy", "codopant": "Sm", "share": 25}, "added_cations_1e14_per_cm2": {"Dy": 5.44, "Sm": 1.81}, "method": "Learned potentials made this structure. NEP89 quenched the two films, and PET-MAD relaxed them, and then, with every mass set to 25 u, melted the middle of the stack at 5000 K, held it at 3200 K for 4.5 ps, cooled it to 1400 K in 9 ps and then to 100 K, and relaxed it. r²SCAN in our DFT code at 500 eV (PAW, Γ point, dipole correction) then relaxed it for up to 12 steps, towards 0.12 eV/Å. Atoms tagged 0 stayed where the potentials put them, and those tagged 2 moved as one body. The undoped stacks' and crystalline oxides' values were calculated beforehand in our DFT code, with the same PAW files. A threshold shift is the vacuum step of a blank, which is the same stack with a layer of HfO₂, less this stack's. The learned potential is poor for open 4f shells, so it melted Y in place of Dy, and only the DFT relaxation tells the two apart. There Dy is trivalent, with its 4f electrons held in the core, so their levels are left out of the gap. The learned potential is poor for open 4f shells, so it melted Y in place of Sm, and only the DFT relaxation tells the two apart. There Sm is trivalent, with its 4f electrons held in the core, so their levels are left out of the gap.", "check_against_measurements": "This method missed its check: for six elements, differences between mean shifts were 0.32 V off, where 0.25 was allowed and predicting no change gives 0.44. That supports a large change's direction, and not its size. The other quantities are unchecked. Measured with Dy alone, in other stacks: about −0.25 V from a 1 nm cap, of which an unknown share reached the interface (Van Elshocht et al., Journal of Vacuum Science and Technology B 27, 209, 2009). No measured shift was compared for Sm.", "limits": "There is no silicon channel, gate metal or fixed charge, and the layer was put at the interface by hand. The potentials have no explicit long-range electrostatics. PET-MAD's energies favour large dipoles more than r²SCAN's do, so it probably exaggerates differences between layers. The slab's free faces can set its gap. The melt's height is fixed by an assumed volume for each oxide, which the added thickness mostly repeats.", "note": "This is one small glass. Its step scatters from glass to glass by 0.6 to 1.2 V, depending on the layer, so only the mean of many is a prediction. A state's shares are as our DFT code divides it among the atoms, and another division would give other shares.", "caution": "Some of these results are doubtful; see the notes after them.", "zero_of_the_shifts": "The blank only adds HfO₂ to HfO₂, which should shift nothing, yet its vacuum step lies 0.26 ± 0.05 V from that of the stack with no layer, for an unknown cause. So the zero of these shifts is unsure by about that much, and those from the blank were mostly more negative than the measured ones.", "threshold_shift_of_all_cells_V": {"mean": -0.396, "standard_error": 0.062, "cells": 128, "mean_from_the_stack_with_no_layer": -0.131}, "r2SCAN": {"vacuum_step_hafnia_less_silica_eV": -0.897, "slab_gap_eV": 3.73, "highest_filled_state_shares": {"Si": 0.0, "O": 0.95, "Hf": 0.03, "Dy": 0.02, "Sm": 0.0}, "lowest_empty_state_shares": {"Si": 0.0, "O": 0.41, "Hf": 0.59, "Dy": 0.0, "Sm": 0.0}, "threshold_shift_V": -0.643, "largest_force_left_eV_per_angstrom": 0.099, "dopants": {"Dy": {"effective_coordination_number": 5.11, "oxygen_bond_angstrom": 2.266, "share_of_its_oxygens_on_Si": 0.5, "share_of_its_oxygens_on_Hf": 0.63}, "Sm": {"effective_coordination_number": 5.62, "oxygen_bond_angstrom": 2.316, "share_of_its_oxygens_on_Si": 0.54, "share_of_its_oxygens_on_Hf": 0.46}}, "Si_O_Si_bridges": 40, "oxygens_on_one_Si": 16, "O_O_bonds": 0}, "structure_from_the_learned_potentials": {"cell_angstrom": [10.5, 10.5, 30.0], "elements": "Si O Si O O O O Si Si Si O Si Si O O O O O Si O O O Si Si O O Si O O Si Si O Si O O O O O Si O O Si O O O O O Si Si O O O O Si Si O O O O O O Si Si O O O O Si O Si O O O Hf Hf O Hf Hf O Hf Hf O O O O O O O O O Hf Hf Hf O O O O O O O Hf Hf Hf Hf O O O O Hf O O O Hf O O Hf O O O O O Hf O O O O O Hf O O O O Hf O Hf Hf Hf Hf O O O O O Hf Dy O O O Dy Sm O Dy O O O Sm O O Dy O O Dy Dy O", "tags": "11111001000011011001110101010110000100111000010100101100000111001011101122211121121121111122211112121112121211111212221211212212111211111211122111111111111111111111", "positions_angstrom": [[6.418, 6.499, 10.052], [8.25, 6.896, 13.434], [0.828, 5.1, 15.569], [3.828, 4.676, 10.75], [7.055, 0.688, 9.689], [4.228, 0.771, 6.293], [3.615, 0.023, 8.648], [0.155, 6.229, 10.423], [8.544, 1.323, 6.409], [1.654, 8.799, 6.914], [7.317, 7.693, 6.39], [6.32, 3.353, 6.445], [8.388, 7.703, 12.01], [7.931, 3.115, 9.979], [10.498, 6.438, 8.835], [6.87, 5.203, 10.92], [9.686, 4.948, 10.765], [3.289, 8.769, 6.744], [4.272, 9.977, 7.263], [7.18, 7.67, 10.924], [0.498, 2.628, 11.761], [0.549, 9.769, 12.639], [1.027, 1.058, 6.125], [6.642, 2.256, 9.446], [3.034, 5.487, 8.31], [5.353, 2.538, 10.352], [7.544, 6.204, 7.033], [8.219, 3.795, 12.647], [8.376, 9.32, 8.274], [4.394, 3.315, 11.373], [8.222, 4.252, 11.104], [3.107, 3.1, 7.419], [0.102, 6.146, 7.255], [7.594, 2.522, 5.861], [7.888, 10.376, 5.993], [9.167, 1.064, 13.034], [9.104, 5.886, 6.726], [1.35, 9.315, 8.455], [1.554, 2.562, 10.605], [9.518, 0.007, 10.446], [1.534, 2.152, 14.431], [2.081, 4.222, 7.955], [1.308, 1.248, 7.73], [0.946, 4.78, 6.947], [2.177, 1.953, 5.346], [0.13, 3.807, 16.31], [8.712, 1.345, 8.054], [7.247, 6.823, 14.805], [7.343, 9.203, 6.994], [6.665, 4.953, 6.453], [2.997, 2.458, 11.413], [1.139, 9.95, 5.866], [7.747, 5.789, 15.939], [3.337, 5.907, 9.885], [8.544, 0.18, 9.178], [5.803, 9.532, 7.385], [6.145, 2.661, 7.924], [0.892, 7.412, 6.605], [7.179, 6.339, 8.612], [9.89, 7.357, 11.378], [1.469, 3.59, 9.357], [9.639, 10.354, 12.094], [2.012, 0.276, 8.842], [4.918, 3.121, 5.608], [1.834, 6.314, 10.582], [10.025, 1.533, 5.764], [1.608, 0.933, 10.227], [0.77, 10.126, 16.843], [2.39, 4.706, 15.68], [3.613, 2.255, 6.119], [4.781, 6.785, 9.888], [10.214, 9.476, 15.797], [2.076, 9.652, 22.805], [9.082, 7.981, 23.935], [0.343, 5.544, 22.326], [0.353, 6.254, 20.375], [9.078, 2.656, 21.702], [9.119, 2.591, 17.448], [9.092, 4.555, 22.832], [3.41, 4.924, 19.093], [5.605, 7.95, 20.169], [7.333, 6.736, 24.063], [7.273, 6.306, 20.408], [7.403, 1.137, 21.536], [5.58, 1.589, 23.509], [4.982, 10.434, 16.222], [9.024, 9.698, 19.139], [4.887, 5.144, 17.897], [3.89, 1.763, 17.794], [4.903, 3.522, 15.741], [3.823, 0.253, 23.342], [7.324, 0.253, 23.353], [5.58, 7.989, 23.928], [5.582, 9.835, 18.936], [3.765, 3.749, 20.928], [0.42, 6.417, 16.43], [3.628, 9.075, 20.17], [3.835, 9.175, 24.645], [0.387, 8.922, 20.619], [9.083, 1.585, 23.525], [0.222, 0.272, 19.584], [3.522, 9.316, 15.212], [3.986, 0.659, 19.49], [3.843, 5.548, 22.325], [3.912, 6.395, 20.453], [2.082, 1.589, 23.507], [9.056, 2.072, 15.507], [2.071, 7.082, 22.128], [5.7, 1.914, 16.648], [3.902, 1.232, 21.549], [9.061, 1.735, 19.536], [6.266, 7.464, 18.353], [2.027, 2.547, 21.636], [5.593, 4.561, 22.822], [7.252, 8.996, 20.659], [0.322, 0.251, 23.352], [5.573, 7.081, 22.122], [3.832, 6.734, 24.066], [7.272, 8.4, 15.375], [0.328, 9.171, 24.653], [4.643, 7.903, 16.235], [7.372, 0.327, 19.538], [7.322, 9.174, 24.654], [1.782, 4.026, 18.429], [2.092, 4.559, 22.824], [0.333, 6.73, 24.072], [7.347, 3.651, 21.249], [7.348, 5.545, 22.325], [0.346, 3.609, 21.268], [7.355, 0.418, 17.35], [6.54, 1.636, 14.843], [5.581, 9.654, 22.793], [6.129, 8.998, 17.021], [2.049, 1.342, 19.858], [0.27, 5.627, 18.363], [9.016, 7.891, 20.189], [5.64, 2.634, 21.689], [2.079, 7.984, 23.934], [7.183, 3.133, 17.443], [5.691, 1.761, 19.799], [0.218, 1.112, 21.536], [9.085, 7.078, 22.127], [9.076, 9.648, 22.808], [2.041, 7.845, 20.162], [2.162, 2.54, 16.503], [8.5, 9.232, 12.551], [0.279, 5.347, 14.078], [3.706, 10.136, 13.503], [0.325, 7.748, 14.398], [4.258, 5.752, 15.804], [9.283, 4.298, 18.511], [6.491, 3.738, 14.15], [1.202, 9.408, 18.253], [0.259, 1.096, 17.518], [4.958, 3.47, 12.814], [10.123, 3.044, 13.769], [2.328, 7.769, 14.745], [5.867, 6.114, 14.297], [7.337, 5.427, 18.154], [9.155, 6.914, 18.494], [2.222, 6.58, 18.6], [2.133, 0.84, 12.886], [8.191, 0.241, 14.893], [2.145, 0.026, 16.072]]}, "structure_after_r2SCAN": {"cell_angstrom": [10.5, 10.5, 30.0], "elements": "Si O Si O O O O Si Si Si O Si Si O O O O O Si O O O Si Si O O Si O O Si Si O Si O O O O O Si O O Si O O O O O Si Si O O O O Si Si O O O O O O Si Si O O O O Si O Si O O O Hf Hf O Hf Hf O Hf Hf O O O O O O O O O Hf Hf Hf O O O O O O O Hf Hf Hf Hf O O O O Hf O O O Hf O O Hf O O O O O Hf O O O O O Hf O O O O Hf O Hf Hf Hf Hf O O O O O Hf Dy O O O Dy Sm O Dy O O O Sm O O Dy O O Dy Dy O", "tags": "11111001000011011001110101010110000100111000010100101100000111001011101122211121121121111122211112121112121211111212221211212212111211111211122111111111111111111111", "positions_angstrom": [[6.411, 6.554, 10.035], [8.282, 6.907, 13.305], [0.899, 5.261, 15.343], [3.859, 4.716, 10.712], [7.078, 0.72, 9.715], [4.228, 0.771, 6.293], [3.615, 0.023, 8.648], [0.172, 6.265, 10.416], [8.544, 1.323, 6.409], [1.654, 8.799, 6.914], [7.317, 7.693, 6.39], [6.32, 3.353, 6.445], [8.427, 7.758, 11.931], [7.934, 3.188, 9.923], [10.498, 6.438, 8.835], [6.844, 5.259, 10.91], [9.671, 5.012, 10.783], [3.289, 8.769, 6.744], [4.272, 9.977, 7.263], [7.205, 7.735, 10.86], [0.465, 2.641, 11.657], [0.601, 9.79, 12.588], [1.027, 1.058, 6.125], [6.656, 2.284, 9.448], [3.034, 5.487, 8.31], [5.376, 2.566, 10.364], [7.544, 6.204, 7.033], [8.163, 3.83, 12.594], [8.376, 9.32, 8.274], [4.4, 3.359, 11.356], [8.199, 4.313, 11.067], [3.107, 3.1, 7.419], [0.102, 6.146, 7.255], [7.594, 2.522, 5.861], [7.888, 10.376, 5.993], [9.217, 1.096, 12.961], [9.104, 5.886, 6.726], [1.35, 9.315, 8.455], [1.565, 2.571, 10.564], [9.566, 0.016, 10.402], [1.686, 2.271, 14.253], [2.081, 4.222, 7.955], [1.308, 1.248, 7.73], [0.946, 4.78, 6.947], [2.177, 1.953, 5.346], [0.21, 3.971, 16.074], [8.712, 1.345, 8.054], [7.341, 6.894, 14.685], [7.343, 9.203, 6.994], [6.665, 4.953, 6.453], [3.002, 2.507, 11.372], [1.139, 9.95, 5.866], [7.821, 5.796, 15.766], [3.349, 5.946, 9.866], [8.544, 0.18, 9.178], [5.803, 9.532, 7.385], [6.145, 2.661, 7.924], [0.892, 7.412, 6.605], [7.179, 6.339, 8.612], [9.928, 7.444, 11.3], [1.459, 3.598, 9.332], [9.685, 10.378, 12.045], [2.012, 0.276, 8.842], [4.918, 3.121, 5.608], [1.851, 6.346, 10.566], [10.025, 1.533, 5.764], [1.647, 0.93, 10.233], [0.962, 10.274, 16.672], [2.446, 4.833, 15.318], [3.613, 2.255, 6.119], [4.778, 6.843, 9.861], [10.382, 9.592, 15.668], [2.276, 9.781, 22.612], [9.282, 8.109, 23.742], [0.543, 5.673, 22.134], [0.578, 6.376, 20.171], [9.279, 2.785, 21.511], [9.327, 2.71, 17.32], [9.292, 4.683, 22.639], [3.601, 5.029, 18.926], [5.796, 8.059, 19.994], [7.533, 6.864, 23.87], [7.479, 6.435, 20.224], [7.586, 1.275, 21.347], [5.781, 1.717, 23.316], [5.265, 10.571, 15.952], [9.228, 9.828, 18.973], [5.085, 5.238, 17.764], [4.03, 1.725, 17.618], [4.813, 3.51, 15.696], [4.024, 0.382, 23.149], [7.525, 0.381, 23.161], [5.78, 8.118, 23.736], [5.757, 9.93, 18.794], [3.959, 3.879, 20.737], [0.603, 6.575, 16.25], [3.816, 9.195, 20.041], [4.035, 9.304, 24.452], [0.597, 9.046, 20.426], [9.283, 1.713, 23.332], [0.435, 0.401, 19.409], [3.723, 9.494, 15.066], [4.152, 0.748, 19.345], [4.043, 5.676, 22.132], [4.107, 6.522, 20.259], [2.282, 1.717, 23.314], [9.262, 2.034, 15.46], [2.272, 7.21, 21.935], [5.854, 2.032, 16.568], [4.108, 1.376, 21.375], [9.253, 1.858, 19.368], [6.466, 7.558, 18.187], [2.221, 2.676, 21.464], [5.793, 4.69, 22.629], [7.448, 9.115, 20.486], [0.522, 0.379, 23.159], [5.773, 7.209, 21.93], [4.033, 6.862, 23.873], [7.414, 8.446, 15.272], [0.528, 9.299, 24.461], [4.726, 8.131, 16.244], [7.565, 0.432, 19.376], [7.522, 9.302, 24.461], [2.016, 4.164, 18.125], [2.292, 4.687, 22.631], [0.533, 6.858, 23.879], [7.545, 3.783, 21.046], [7.548, 5.674, 22.132], [0.545, 3.742, 21.08], [7.52, 0.49, 17.221], [6.742, 1.879, 14.777], [5.782, 9.782, 22.6], [6.308, 9.117, 16.908], [2.241, 1.485, 19.714], [0.462, 5.769, 18.164], [9.213, 8.023, 19.999], [5.847, 2.755, 21.497], [2.279, 8.113, 23.741], [7.374, 3.252, 17.292], [5.871, 1.876, 19.589], [0.402, 1.245, 21.352], [9.286, 7.206, 21.934], [9.276, 9.777, 22.615], [2.24, 7.965, 19.956], [2.501, 2.756, 16.214], [8.539, 9.274, 12.501], [0.326, 5.6, 13.883], [3.879, 10.248, 13.325], [0.534, 7.928, 14.241], [4.227, 6.036, 15.694], [9.496, 4.437, 18.362], [6.49, 3.914, 14.093], [1.463, 9.552, 18.067], [0.457, 1.208, 17.385], [4.936, 3.541, 12.804], [10.167, 3.154, 13.698], [2.568, 7.88, 14.614], [5.902, 6.286, 14.203], [7.517, 5.521, 18.006], [9.349, 7.046, 18.304], [2.437, 6.698, 18.383], [2.205, 0.86, 12.801], [8.254, 0.315, 14.815], [2.288, 0.161, 15.801]]}, "notes_on_the_results": {"known_limit": "Where our DFT code holds a lanthanide's 4f shell in the core, it uses pslibrary's PAW files with an added f projector. That projector was set by agreement with VASP, so a repeat in VASP isn't wholly independent. "}, "run_times": ["melt and quench of 2 cells with the learned potential PET-MAD, 64 runs (164 atoms): 2,102 to 5,793 s each on 4 vCPUs (AMD EPYC, Intel Xeon).", "r²SCAN relaxation in our DFT code, 128 runs (164 atoms): 162 to 1,256 s each on 16 vCPUs (AMD EPYC, Intel Xeon).", "HSE06 single point in our DFT code, 4 runs (164 atoms): 432 to 1,277 s each on 16 vCPUs (AMD EPYC, Intel Xeon)."]}